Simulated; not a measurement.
{"formula": "NaAlCr2O8", "space_group": "C2/m", "property": "Bader charges", "method": {"name": "r²SCAN, with Bader's analysis of the density", "program": "our DFT code", "known_error": "In our tests on over 100 crystals, our DFT code's and VASP's mean charges of an element differed by 0.01 e in the median, and by about 0.3 e at most, in perchlorates, where our DFT code's match a calculation with all the electrons."}, "notes": ["Sites are numbered by element in the order of the structure's list, and are given only where an element's atoms differ by 0.05 e or more.", "A Bader charge is not an oxidation state: in a salt it's usually smaller, and in an alloy it also counts how the atoms share the space.", "Our own script averages the atoms' charges, and gives any maximum of the density on a bond between two like atoms of a non-metal or metalloid to those atoms.", "The remaining notes are on the crystal's structure and ground state.", "The gap in r²SCAN is typically 20 to 30% too narrow, by our tests."], "structure": {"cell": {"a": 8.407, "b": 5.381, "c": 6.765, "beta": 90.76}, "sites": [["Na", "2a", 0, 0, 0], ["Al", "2c", 0, 0, 0.5], ["Cr", "4i", 0.3607, 0, 0.725], ["O", "4i", 0.2201, 0, 0.5568], ["O", "4i", 0.2872, 0, 0.9397], ["O", "8j", 0.0289, 0.2437, 0.3014]], "relaxed_in": "r²SCAN", "starting_structure": "a calculated one from the Open Quantum Materials Database"}, "values": {"mean_charges_e": {"Na": 0.91, "Al": 2.61, "Cr": 2.23, "O": -1.0}, "charges_of_unlike_sites_e": {"O1": -1.0, "O2": -0.78, "O3": -1.1}, "mean_basin_volumes_Å3": {"Na": 8.7, "Al": 3.2, "Cr": 7.2, "O": 15.8}}, "ground_state": {"method": "r²SCAN", "program": "our DFT code", "energy_above_hull_meV_per_atom": 0, "magnetic_order": "none"}, "run_times": {"this_property": ["Our DFT code, r²SCAN single point with Bader charges (12 atoms, 240 k-points): 27 s on 4 vCPUs (Intel Xeon)."]}}